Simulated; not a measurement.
{"formula": "Dy2OS2", "space_group": "Pnma", "property": "point defect", "of": {"defect": "Mg on Dy's site", "site": ["Dy", "4c", 0.1645, 0.25, 0.7557]}, "method": {"name": "DD-RSH-CAM supercell at one k-point, with the atoms held where r²SCAN left them after a search in PBEsol, and corrected for its size", "program": "VASP 6.6.1, with our DFT code for the band gap and the permittivities, and pydefect 0.10.1 for the correction", "known_error": "Four deep acceptors' levels were 0.4 to 1.2 eV deeper than measured."}, "notes": ["Charges from +1 to −1 were calculated, in a supercell of 80 atoms whose images lie 10.1 Å apart. There, at one mean-value k-point, away from Γ, VASP relaxed nine defect structures with PBEsol, and then, with r²SCAN, the best at each charge that the defect held. A relaxation stops, often at its first step in the second functional, once it is predicted to gain under 4 meV more in the first or 8 meV in the second, and that gain is counted. One that runs out of steps may have up to 50 meV left. The size correction (after Kumagai and Oba) uses a static permittivity of 15.3 to 18.1 by axis. Of two sites it is on the one that is lowest at a charge of −1, by 0.77 eV in PBEsol. Its other charges were started only there, and on another site its levels may differ.", "Only the nearest neighbours are listed, so longer bonds may be left out.", "In our tests on nine oxides of Zn, Cd or main-group metals, DD-RSH-CAM's gap was always wider than the measured one, by 0.7 eV on average. So this gap may be too wide, and levels may lie nearer one edge or both than is given.", "The remaining notes are on the crystal's structure and ground state.", "Dy is calculated as trivalent, with its 4f electrons held in the core, so their moment and levels are left out. Its PAW file is pslibrary's, regenerated with an added f projector that was set by agreement with VASP.", "The gap in r²SCAN is usually too narrow, but the 4f levels that are left out, above all Pr's and Tb's, can really lie inside a wide gap, and make the real one narrower still."], "caution": "Some of these results are doubtful; see the notes after them.", "structure": {"cell": {"a": 15.536, "b": 3.796, "c": 6.727}, "sites": [["Dy", "4c", 0.0408, 0.25, 0.2054], ["Dy", "4c", 0.1645, 0.25, 0.7557], ["O", "4c", 0.0307, 0.25, 0.8689], ["S", "4c", 0.3187, 0.25, 0.5454], ["S", "4c", 0.4004, 0.25, 0.0133]], "relaxed_in": "r²SCAN", "starting_structure": "a measured one from the Crystallography Open Database"}, "values": {"host_band_gap_eV": 3.59, "stable_charges": [0, -1], "further_charges_may_be_stable": true, "transition_levels": [{"charges": "0/-1", "above_valence_band_eV": 0.6, "below_conduction_band_eV": 3.0}]}, "ground_state": {"method": "r²SCAN", "program": "our DFT code", "energy_above_hull_meV_per_atom": 12, "magnetic_order_without_4f_moments": "none"}, "notes_on_the_results": {"notes": ["VASP then ran DD-RSH-CAM on three of the defect's structures and on the perfect cell, with the atoms held. Those are the states that were stable in r²SCAN or might become so, and the hybrid hasn't tested any other charge. The valence-band top is the perfect cell's highest level, moved by r²SCAN's step from its k-point to the true top, and the gap of 3.6 eV is DD-RSH-CAM's by our DFT code. The 4f electrons of Dy are held in the core, so any band edge, level or trapping that they would bring is left out. DD-RSH-CAM's share of exact exchange falls from 100% at short range to 18% at long range, which is the inverse of the crystal's electronic permittivity, and is half way between at 0.4 Å.", "As the Fermi level rises through the gap, the defect's charge goes from 0 to −1. (0/−1) lies 0.60 eV above the valence-band top and 3.00 eV below the conduction-band bottom. No positive state was found to be stable in the gap (but no starting structure put a second hole into the first one's distortion).", "Counting from the valence-band top, the study from r²SCAN's energies, in HSE06's gap of 3.1 eV, has (0/−1) at 0.48 eV. That puts (0/−1) 2.65 eV below HSE06's conduction-band bottom. That study's energy at a charge of 0 isn't plain r²SCAN's, whose self-interaction tends to spread a carrier. The trapped hole's energy is taken from its orbital, as calculated in the same structure without that carrier.", "At a charge of −1, it has 1 O at 2.07 Å and 5 S at 2.60 to 2.77 Å, where Dy had 1 O at 2.21 Å and 5 S at 2.70 to 2.78 Å. At a charge of 0, with one unpaired electron and 74% of the atoms' spin on two S, it has 1 O at 2.06 Å and 4 S at 2.51 to 2.73 Å, where Dy had 1 O at 2.21 Å and 5 S at 2.70 to 2.78 Å (of which 1 S is now 3.07 Å away), and lies 0.3 Å off the site.", "With self-interaction taken out, the study in r²SCAN traps a hole 0.48 eV from the valence-band top, at a charge of 0. Methods can differ by half an eV or more on such a carrier, even on one structure.", "Another form of this crystal is 3 meV per atom lower, so this one may be unstable to a distortion that this supercell can't hold."]}, "run_times": {"this_property": ["Our DFT code, r²SCAN DFPT permittivity and Born charges with their ground state (20 atoms, 40 k-points, 384-point k-mesh for the field's response in a reduced basis): 9.8 min on 16 vCPUs (Intel Xeon).", "Our DFT code, RPA@r²SCAN dielectric matrix at one q-point with its ground state (20 atoms, 2 k-points, 1,655 empty bands, 150 eV screening cutoff): 70 s on 16 vCPUs (Intel Xeon).", "Our DFT code, DD-RSH-CAM single point (20 atoms, 24 k-points): 2.7 min on 16 vCPUs (Intel Xeon).", "Our DFT code, r²SCAN single point (20 atoms, 24 k-points): 19 s on 4 vCPUs (Intel Xeon).", "Our DFT code, HSE06 single point (20 atoms, 24 k-points): 2.0 min on 16 vCPUs (AMD EPYC).", "Our DFT code, r²SCAN single point with band energies (20 atoms, 64 k-points, bands at 4 k-points): 28 s on 4 vCPUs (Intel Xeon).", "Our DFT code, r²SCAN DFPT Γ-point phonons, permittivity and Born charges with their ground state (20 atoms, 40 k-points, 384-point k-mesh for the field's response in a reduced basis): 12 min on 16 vCPUs (AMD EPYC).", "pydefect, finite-size charge corrections, 18 runs: 1 to 5 s each on 4 vCPUs, summing to 44 s.", "Its runs, timed or not, include those on the perfect crystal, and the semilocal search for the defect's structures."]}}